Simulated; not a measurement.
{"material": "amorphous Si₀.₉Al₀.₁O₁.₉₅ on monolayer WS₂", "family": "amorphous insulators on monolayer channels", "design": {"channel": "WS2", "host": "Si", "guest": "Al", "share": 0.1, "nitrogen": 0}, "what": "one cell of amorphous Si₀.₉Al₀.₁O₁.₉₅", "formula": "Al4O78Si36", "method": "Quenched from the melt with the learned potential PET-MAD, which also gave the vibrations, and relaxed with its cell in r²SCAN (our DFT code). The gap with vibrations is from one snapshot, so its difference from the gap at rest is noisy. A gap is at Γ. It passes over one filled level for every 20 anions, and up to as many empty ones that are spread over fewer than ten atoms. The optical permittivity is from r²SCAN in VASP.", "check_against_measurements": {"summary": "This method failed its check, against 20 barriers for holes by photoemission on MoS₂ and WS₂ of one or more layers. A change of insulator was 1.31 eV off (root mean square), where 0.5 was allowed and predicting no change gives 1.28. The values were 1.0 eV off, and the worst, one each of TiO₂ and ZnO, 2.5 eV. Three changes of channel on silica were 0.95 eV off, against 0.57. Six conduction edges by internal photoemission were from 0.4 eV too low to 1.4 eV too high. These figures are from before hydrogen was tethered to the anions in the melt. The channel's gap, which the barrier for electrons subtracts, is unchecked, as are the density, the permittivity and the bonds.", "properties": {}}, "caveats": ["By our own rule, a cell is partly crystallised if its cations' strongest Bragg peak is over half a perfect crystal's. Glassy ones have 0.15 to 0.4 of it, and some lie between.", "The hybrid's gaps of these glasses can miss those of real films by about 2 eV either way. Silica's is 9.9 eV against a measured 8.9 (Afanas'ev and Stesmans, 2000)."], "quench_ps": 13.8, "partly_crystallised": false, "density_g_cm3": 2.31, "optical_permittivity_zz": 2.184, "gap_ev": {"r2scan": 5.558, "hse06": 6.68, "dielectric_dependent_pbe0": 9.633, "dielectric_dependent_pbe0_with_vibrations": 9.448}, "cations": {"Al": {"anions_around": 4.0, "median_bond_angstrom": 1.737}, "Si": {"anions_around": 4.0, "median_bond_angstrom": 1.616}}, "largest_force_left_ev_angstrom": 0.039, "structure_from_learned_potential": {"lattice_angstrom": [[11.935, 0.0, 0.0], [0.0, 11.935, 0.0], [0.0, 0.0, 11.935]], "sites_fractional": [["O", 0.245, 0.529, 0.3254], ["Si", 0.8676, 0.3135, 0.6725], ["O", 0.4363, 0.1258, 0.1976], ["O", 0.8075, 0.9841, 0.0999], ["O", 0.4358, 0.0573, 0.4965], ["O", 0.2441, 0.3281, 0.0601], ["Si", 0.2643, 0.2777, 0.7524], ["Al", 0.6407, 0.922, 0.7369], ["O", 0.8241, 0.2018, 0.1127], ["O", 0.0759, 0.8665, 0.8053], ["O", 0.0072, 0.63, 0.5247], ["Si", 0.8996, 0.4929, 0.2724], ["Si", 0.7671, 0.6463, 0.883], ["O", 0.9741, 0.8802, 0.0059], ["Si", 0.0709, 0.6023, 0.6444], ["Si", 0.2244, 0.0946, 0.9185], ["Si", 0.63, 0.0847, 0.9124], ["Si", 0.3163, 0.075, 0.1566], ["Si", 0.781, 0.7864, 0.2861], ["O", 0.1477, 0.9252, 0.5996], ["O", 0.4772, 0.9801, 0.7146], ["O", 0.4354, 0.5711, 0.4147], ["Si", 0.1024, 0.3739, 0.5785], ["O", 0.87, 0.0388, 0.3818], ["Al", 0.4522, 0.4329, 0.8475], ["O", 0.3481, 0.3145, 0.2632], ["O", 0.6898, 0.7094, 0.2254], ["Si", 0.7735, 0.599, 0.462], ["Si", 0.9205, 0.9152, 0.1253], ["O", 0.8549, 0.5464, 0.9099], ["O", 0.829, 0.7353, 0.797], ["O", 0.8963, 0.3722, 0.218], ["O", 0.8463, 0.5759, 0.1791], ["O", 0.8285, 0.4992, 0.3918], ["Si", 0.9593, 0.7503, 0.4881], ["Si", 0.0126, 0.9481, 0.8935], ["O", 0.6332, 0.9538, 0.8788], ["O", 0.4113, 0.8438, 0.5651], ["O", 0.9876, 0.5755, 0.7458], ["O", 0.8908, 0.3768, 0.7885], ["Si", 0.521, 0.447, 0.1156], ["Si", 0.4032, 0.9309, 0.4616], ["O", 0.2901, 0.8408, 0.7485], ["O", 0.8853, 0.1811, 0.6942], ["O", 0.5518, 0.3763, 0.7502], ["O", 0.738, 0.018, 0.688], ["O", 0.3422, 0.707, 0.2584], ["O", 0.4645, 0.8888, 0.3518], ["O", 0.0228, 0.2637, 0.0571], ["Si", 0.7982, 0.7456, 0.664], ["O", 0.3045, 0.0988, 0.0241], ["O", 0.5633, 0.2164, 0.5917], ["O", 0.3615, 0.1917, 0.7081], ["O", 0.6952, 0.0922, 0.2539], ["O", 0.3031, 0.9439, 0.1791], ["O", 0.144, 0.7128, 0.6649], ["O", 0.1728, 0.2842, 0.6523], ["O", 0.1313, 0.3792, 0.448], ["Si", 0.7357, 0.0243, 0.3631], ["Si", 0.5319, 0.643, 0.7542], ["O", 0.0863, 0.0385, 0.4085], ["O", 0.2178, 0.1538, 0.2089], ["Si", 0.1617, 0.839, 0.7061], ["O", 0.8843, 0.809, 0.2033], ["O", 0.7426, 0.3411, 0.6278], ["Al", 0.3514, 0.8465, 0.2707], ["O", 0.968, 0.3535, 0.5877], ["O", 0.5473, 0.3281, 0.1809], ["O", 0.4848, 0.4229, 0.99], ["O", 0.1911, 0.2216, 0.8656], ["O", 0.7393, 0.1496, 0.8613], ["O", 0.9114, 0.0109, 0.8323], ["O", 0.107, 0.0349, 0.9378], ["O", 0.1332, 0.3587, 0.2392], ["O", 0.8452, 0.7166, 0.4007], ["Si", 0.7396, 0.0995, 0.1263], ["Si", 0.1356, 0.4531, 0.3343], ["Si", 0.9881, 0.0631, 0.3162], ["Si", 0.5366, 0.5557, 0.502], ["O", 0.0253, 0.5298, 0.309], ["O", 0.0058, 0.9825, 0.2069], ["Si", 0.2363, 0.2892, 0.1886], ["Si", 0.1381, 0.9273, 0.464], ["O", 0.44, 0.5757, 0.8191], ["Si", 0.9544, 0.4831, 0.842], ["O", 0.9846, 0.1874, 0.2688], ["Si", 0.4128, 0.8552, 0.6992], ["O", 0.5201, 0.224, 0.3755], ["O", 0.7364, 0.6866, 0.0098], ["O", 0.6386, 0.5184, 0.119], ["Si", 0.8186, 0.0888, 0.7674], ["Si", 0.3675, 0.5799, 0.2955], ["O", 0.6323, 0.1063, 0.0456], ["Si", 0.4192, 0.0916, 0.7781], ["O", 0.644, 0.6103, 0.4349], ["O", 0.6545, 0.6188, 0.8109], ["O", 0.7215, 0.89, 0.3447], ["O", 0.6828, 0.81, 0.6523], ["O", 0.4333, 0.5194, 0.1934], ["O", 0.3058, 0.0353, 0.8288], ["O", 0.1457, 0.4938, 0.6261], ["Si", 0.7266, 0.618, 0.1281], ["O", 0.525, 0.6216, 0.6194], ["O", 0.5028, 0.7798, 0.7649], ["O", 0.5128, 0.1373, 0.8624], ["Si", 0.4665, 0.2474, 0.2533], ["O", 0.6546, 0.0653, 0.4619], ["Si", 0.5437, 0.1431, 0.4803], ["Al", 0.1248, 0.329, 0.9768], ["O", 0.2676, 0.9111, 0.4151], ["O", 0.3185, 0.3848, 0.8056], ["O", 0.0523, 0.8254, 0.4269], ["Si", 0.9387, 0.2575, 0.1603], ["O", 0.9017, 0.8091, 0.5957], ["O", 0.5653, 0.4268, 0.5312], ["O", 0.7925, 0.624, 0.594], ["O", 0.0627, 0.4413, 0.9088], ["Si", 0.6042, 0.342, 0.6326]]}, "structure_after_r2scan": {"lattice_angstrom": [[11.757, 0.137, -0.062], [0.137, 12.252, 0.192], [-0.062, 0.192, 11.816]], "sites_fractional": [["O", 0.2421, 0.5325, 0.3082], ["Si", 0.8693, 0.3189, 0.6687], ["O", 0.4408, 0.1314, 0.2031], ["O", 0.815, 0.0013, 0.1001], ["O", 0.4336, 0.055, 0.4969], ["O", 0.2385, 0.3237, 0.0587], ["Si", 0.2663, 0.2688, 0.7532], ["Al", 0.6539, 0.9356, 0.732], ["O", 0.8086, 0.2154, 0.1163], ["O", 0.0801, 0.8666, 0.8127], ["O", 0.0111, 0.6366, 0.5232], ["Si", 0.8969, 0.4931, 0.2749], ["Si", 0.7649, 0.6418, 0.8818], ["O", 0.9765, 0.8833, 0.0112], ["Si", 0.0727, 0.6052, 0.6465], ["Si", 0.2303, 0.091, 0.9228], ["Si", 0.6361, 0.0846, 0.9083], ["Si", 0.3218, 0.0798, 0.1606], ["Si", 0.7744, 0.7901, 0.2826], ["O", 0.1421, 0.9186, 0.6009], ["O", 0.4831, 0.9708, 0.7185], ["O", 0.4283, 0.5688, 0.413], ["Si", 0.1063, 0.3837, 0.5795], ["O", 0.8666, 0.0321, 0.3819], ["Al", 0.4582, 0.4215, 0.8473], ["O", 0.3459, 0.3144, 0.2634], ["O", 0.6851, 0.7143, 0.2211], ["Si", 0.7715, 0.6023, 0.4611], ["Si", 0.9226, 0.9219, 0.1286], ["O", 0.8576, 0.5457, 0.9135], ["O", 0.8232, 0.7323, 0.7959], ["O", 0.8903, 0.375, 0.2237], ["O", 0.8442, 0.5798, 0.1815], ["O", 0.8307, 0.5035, 0.3972], ["Si", 0.9568, 0.7533, 0.485], ["Si", 0.0208, 0.9492, 0.8994], ["O", 0.648, 0.9578, 0.8763], ["O", 0.417, 0.8446, 0.5667], ["O", 0.982, 0.575, 0.7413], ["O", 0.8777, 0.3859, 0.7827], ["Si", 0.5229, 0.4485, 0.118], ["Si", 0.4043, 0.9317, 0.462], ["O", 0.293, 0.8416, 0.7492], ["O", 0.8964, 0.1909, 0.6976], ["O", 0.559, 0.3655, 0.7519], ["O", 0.7529, 0.0268, 0.6835], ["O", 0.3456, 0.7118, 0.2559], ["O", 0.4669, 0.8903, 0.3529], ["O", 0.0121, 0.2681, 0.058], ["Si", 0.7926, 0.7487, 0.6614], ["O", 0.3139, 0.1062, 0.0261], ["O", 0.5629, 0.2114, 0.5947], ["O", 0.3546, 0.1774, 0.7028], ["O", 0.6884, 0.0917, 0.2539], ["O", 0.3093, 0.9515, 0.1815], ["O", 0.1431, 0.7113, 0.6762], ["O", 0.1736, 0.29, 0.6536], ["O", 0.1427, 0.3892, 0.45], ["Si", 0.7305, 0.0203, 0.3635], ["Si", 0.5284, 0.6316, 0.7521], ["O", 0.0846, 0.0397, 0.4125], ["O", 0.2186, 0.1548, 0.2109], ["Si", 0.1619, 0.8353, 0.7108], ["O", 0.879, 0.8167, 0.2019], ["O", 0.7426, 0.3357, 0.6161], ["Al", 0.3543, 0.8476, 0.2709], ["O", 0.9701, 0.3644, 0.5863], ["O", 0.5497, 0.3321, 0.1883], ["O", 0.4908, 0.4212, 0.9917], ["O", 0.1892, 0.213, 0.8647], ["O", 0.7441, 0.1511, 0.8582], ["O", 0.9235, 0.0195, 0.8344], ["O", 0.1164, 0.0285, 0.9491], ["O", 0.1298, 0.3564, 0.2421], ["O", 0.8413, 0.7176, 0.3974], ["Si", 0.7357, 0.1075, 0.1269], ["Si", 0.1382, 0.454, 0.3291], ["Si", 0.9847, 0.0623, 0.3174], ["Si", 0.5327, 0.5509, 0.5004], ["O", 0.0243, 0.528, 0.3059], ["O", 0.0096, 0.9817, 0.2123], ["Si", 0.2329, 0.2872, 0.1897], ["Si", 0.1352, 0.9258, 0.4643], ["O", 0.4369, 0.5592, 0.8111], ["Si", 0.95, 0.4817, 0.8371], ["O", 0.9747, 0.1845, 0.2683], ["Si", 0.4189, 0.8487, 0.7021], ["O", 0.5205, 0.2245, 0.3807], ["O", 0.7306, 0.6844, 0.0062], ["O", 0.6385, 0.5209, 0.1244], ["Si", 0.8294, 0.0964, 0.7661], ["Si", 0.3658, 0.584, 0.289], ["O", 0.6292, 0.1073, 0.0413], ["Si", 0.42, 0.0812, 0.7759], ["O", 0.64, 0.6036, 0.4305], ["O", 0.6544, 0.6072, 0.809], ["O", 0.7153, 0.8903, 0.3426], ["O", 0.6794, 0.8224, 0.651], ["O", 0.4317, 0.5221, 0.1891], ["O", 0.3113, 0.027, 0.8367], ["O", 0.1494, 0.4982, 0.6291], ["Si", 0.722, 0.621, 0.1288], ["O", 0.5253, 0.6178, 0.6154], ["O", 0.4987, 0.7623, 0.7692], ["O", 0.5163, 0.1321, 0.8524], ["Si", 0.4676, 0.2499, 0.2563], ["O", 0.652, 0.0589, 0.4656], ["Si", 0.5419, 0.1396, 0.4843], ["Al", 0.1188, 0.3212, 0.9736], ["O", 0.2667, 0.9097, 0.4161], ["O", 0.3278, 0.3649, 0.8095], ["O", 0.0483, 0.8299, 0.4236], ["Si", 0.9276, 0.2631, 0.1627], ["O", 0.8975, 0.8086, 0.5922], ["O", 0.5561, 0.4231, 0.5318], ["O", 0.786, 0.6319, 0.5927], ["O", 0.0628, 0.4312, 0.8962], ["Si", 0.6034, 0.335, 0.6302]]}, "run_times": ["r²SCAN and HSE06 on the channel in our DFT code, 2 runs (3 to 12 atoms): 22 to 28 s each on 16 vCPUs (AMD EPYC, Intel Xeon).", "melt, quench and vibrations of the glass with PET-MAD, 6 runs (118 atoms): 2,426 to 2,746 s each on 4 vCPUs (AMD EPYC).", "r²SCAN relaxation of the glass in our DFT code, 6 runs (118 atoms): 82 to 181 s each on 16 vCPUs (AMD EPYC, Intel Xeon).", "levels of the glass in our DFT code, once with HSE06 and twice with dielectric-dependent PBE0, 6 runs (118 atoms): 219 to 574 s each on 16 vCPUs (AMD EPYC, Intel Xeon).", "melt and quench of the film with PET-MAD, 16 runs (139 atoms): 1,039 to 2,662 s each on 4 vCPUs (AMD EPYC, Intel Xeon).", "relaxation of the sheet on the film with PET-MAD and D3, 16 runs (175 atoms): 372 to 1,192 s each on 4 vCPUs (AMD EPYC).", "r²SCAN+rVV10 relaxation of the stack in our DFT code, 16 runs (175 atoms): 63 to 124 s each on 16 vCPUs (AMD EPYC, Intel Xeon)."]}